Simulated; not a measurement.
{"formula": "Y2Hf2O5Se2", "space_group": "I4/mmm", "property": "point defect", "of": {"defect": "Pm on Y's site"}, "method": {"name": "r²SCAN supercell at one k-point, searched from several starting structures in PBEsol, corrected for its size, and set against HSE06's band edges, with the 4f electrons of Pm held in the core, as many as Pm³⁺ has", "program": "VASP 6.6.1, with our DFT code for the band edges and the permittivity, and pydefect 0.10.1 for the correction", "known_error": "This sort of defect wasn't checked systematically, but donors' levels deeper than 0.1 eV were 0.4 eV from measured ones on average, and anion vacancies' 0.6 eV; any level at which the 4f shell of Pm gains or loses an electron is missing, and so is any charge that needs one; formation energies were 0.5 eV off for Schottky and Frenkel pairs, nearly all in halides, and a like calculation of neutral oxygen vacancies was 0.8 eV off."}, "notes": ["Charges from +2 to −2 were calculated, in a supercell of 99 atoms whose images lie 11.8 Å apart. There, at one mean-value k-point, away from Γ, VASP relaxed 15 defect structures with PBEsol, and then, with r²SCAN, the best at each charge that the defect held. A relaxation stops, often at its first step in the second functional, once it is predicted to gain under 4 meV more in the first or 8 meV in the second, and that gain is counted. One that runs out of steps may have up to 50 meV left. The size correction (after Kumagai and Oba) uses a static permittivity of 13.2 to 16.7 by axis.", "The 4f electrons of Pm are held in the core, so any band edge, level or trapping that they would bring is left out.", "An electron that might trap itself beside it wasn't sought. Only the nearest neighbours are listed, so longer bonds may be left out. HSE06 often makes so wide a gap too narrow, by a few tenths of an eV or, in the widest, by over 2 eV, so levels may lie further from one edge or both than is given, and one just inside the true gap may be missed. The edges' error also passes into the formation energies of charged states, and of those with a shallow or localised carrier.", "The remaining notes are on the crystal's structure and ground state.", "The gap in r²SCAN is typically 20 to 30% too narrow, by our tests.", "With spin–orbit coupling a gap in r²SCAN is usually too narrow, so it needn't be nearer the real one than the gap without."], "caution": "Some of these results are doubtful; see the notes after them.", "values": {"host_band_gap_eV": 3.1, "stable_charges": [0], "transition_levels": [], "formation_energy_with_fermi_level_at_valence_band_top_eV": {"0": -0.03}, "formation_energy_with_fermi_level_in_mid_gap_eV": -0.03, "growth_for_these_energies": {"favours_the_defect": "most", "chemical_potentials_from_elements_at_0_K_eV": {"Pm": -5.18, "Y": -5.14}, "in_equilibrium_with": ["the phases into which the crystal would decompose, in its place", "solid Y₂Se₃ from the Materials Project", "solid Pm₂Se₃ from the Materials Project"]}}, "structure": {"cell": {"a": 3.944, "c": 24.362}, "sites": [["Y", "4e", 0, 0, 0.3343], ["Hf", "4e", 0, 0, 0.0796], ["O", "2a", 0, 0, 0], ["O", "8g", 0, 0.5, 0.1031], ["Se", "4e", 0, 0, 0.2065]], "relaxed_in": "r²SCAN", "starting_structure": "a calculated one, made by putting other elements into a structure from the Materials Project or the Crystallography Open Database and relaxing it with the learned potential PET-OMat"}, "ground_state": {"method": "r²SCAN", "program": "our DFT code", "energy_above_hull_meV_per_atom": 35, "magnetic_order": "none"}, "notes_on_the_results": {"notes": ["Aligned by the mean electrostatic potential, HSE06's valence-band top lies 0.28 eV below r²SCAN's, and its conduction-band bottom 0.23 eV above r²SCAN's, whose gap is 2.60 eV with the supercell's settings. These values leave out spin–orbit coupling, which narrows the ground state's gap by 0.14 eV. Unless it is said below, a deep level stays put while those edges move, so its depth changes by that edge's shift.", "The defect is neutral at every Fermi level, with no level in the gap.", "At a charge of 0, it has 4 O at 2.55 Å and 5 Se at 2.98 to 3.11 Å, where Y had 4 O at 2.49 Å and 5 Se at 2.96 to 3.12 Å.", "These energies put the crystal 35 meV per atom above its competing phases of other formulas, so it is taken as level with them, which narrows the chemical potentials' range or fixes them.", "O₂ is taken as no richer than at 1000 K and 1 bar, and all else is at 0 K. When neutral it costs about nothing, so it mixes freely with the host."]}, "run_times": {"this_property": ["Our DFT code, HSE06 single point (11 atoms, 49 k-points): 27 s on 16 vCPUs (AMD EPYC).", "Our DFT code, r²SCAN single point with band energies (11 atoms, 144 k-points, bands at 4 k-points): 10 s on 4 vCPUs (AMD EPYC).", "Our DFT code, r²SCAN DFPT Γ-point phonons, permittivity and Born charges with their ground state (11 atoms, 100 k-points, further k-points of its own for the field's response): 35 s on 16 vCPUs (AMD EPYC).", "pydefect, finite-size charge corrections, 14 runs: 2 to 4 s each on 4 vCPUs (AMD EPYC), summing to 36 s.", "Its runs, timed or not, include those on the perfect crystal, and any on an element, but not those behind its hull of competing phases."]}}